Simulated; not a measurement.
{"material": "amorphous Sc₀.₇Zr₀.₃O₁N₀.₄₃ on Ge", "family": "amorphous insulators on silicon, germanium and other cubic channels", "design": {"channel": "Ge", "host": "Sc", "guest": "Zr", "share": 0.3, "nitrogen": 0.3}, "what": "one cell of amorphous Sc₀.₇Zr₀.₃O₁N₀.₄₃", "formula": "Sc31Zr13N19O44", "method": "Quenched from the melt with the learned potential PET-MAD, which also gave the vibrations, and relaxed with its cell in r²SCAN (our DFT code). The gap with vibrations is from one snapshot, so its difference from the gap at rest is noisy. A gap is at Γ. It passes over one filled level for every 20 anions, and up to as many empty ones that are spread over fewer than ten atoms. The optical permittivity is from r²SCAN in VASP.", "check_against_measurements": {"summary": "This method failed its check, against internal photoemission from one group on 12 channels and photoemission from seven groups on silicon. Between channels, a change in the insulator's conduction edge over the channel's valence edge was 0.68 eV off (root mean square), where 0.5 was allowed and predicting no change gives 0.70. A change of insulator was 0.69 eV off for electrons, against 0.64, and 0.87 for holes, against 0.92. Without silica, both were about twice as far off as predicting no change. Against internal photoemission, the conduction edges of insulators other than silica lay 0.5 eV too low on silicon, on average, and 0.5 eV too high on germanium. Barriers for holes were 0.7 eV too high on average, and Al₂O₃'s and HfO₂'s on silicon 0.9 to 2.3 eV too high. Nine of the alloy channels weren't compared, SiGe among them. The channel's gap, which the barrier for electrons subtracts, is unchecked, as are the density, the permittivity and the bonds.", "properties": {}}, "caveats": ["By our own rule, a cell is partly crystallised if its cations' strongest Bragg peak is over half a perfect crystal's. Glassy ones have 0.15 to 0.4 of it, and some lie between.", "The hybrid's gaps of these glasses can miss those of real films by about 2 eV either way. Silica's is 9.9 eV against a measured 8.9 (Afanas'ev and Stesmans, 2000)."], "quench_ps": 13.8, "partly_crystallised": false, "density_g_cm3": 3.953, "optical_permittivity_zz": 4.813, "gap_ev": {"r2scan": 2.903, "hse06": 3.707, "dielectric_dependent_pbe0": 4.127, "dielectric_dependent_pbe0_with_vibrations": 4.075}, "cations": {"Sc": {"anions_around": 5.419, "median_bond_angstrom": 2.108}, "Zr": {"anions_around": 5.462, "median_bond_angstrom": 2.128}}, "largest_force_left_ev_angstrom": 0.057, "structure_from_learned_potential": {"lattice_angstrom": [[11.437, 0.0, 0.0], [0.0, 11.437, 0.0], [0.0, 0.0, 11.437]], "sites_fractional": [["Zr", 0.8597, 0.8086, 0.9679], ["Sc", 0.8194, 0.1121, 0.0435], ["Sc", 0.5608, 0.7753, 0.0176], ["O", 0.9287, 0.0146, 0.3309], ["Sc", 0.7753, 0.3008, 0.5719], ["O", 0.1385, 0.5193, 0.7423], ["Sc", 0.1499, 0.1991, 0.346], ["Zr", 0.7179, 0.7235, 0.6866], ["O", 0.4336, 0.8126, 0.8912], ["N", 0.9283, 0.2191, 0.9179], ["O", 0.7015, 0.4079, 0.9598], ["Sc", 0.8033, 0.345, 0.8395], ["Zr", 0.2722, 0.783, 0.2732], ["O", 0.4945, 0.096, 0.2833], ["O", 0.204, 0.0314, 0.3526], ["N", 0.5916, 0.5966, 0.0653], ["O", 0.8128, 0.9787, 0.925], ["N", 0.4046, 0.8733, 0.3779], ["Sc", 0.4736, 0.6633, 0.461], ["Sc", 0.192, 0.5965, 0.59], ["Sc", 0.2549, 0.0911, 0.764], ["Sc", 0.8427, 0.5595, 0.4533], ["O", 0.3487, 0.2056, 0.6585], ["O", 0.7669, 0.1669, 0.4523], ["Zr", 0.8001, 0.8912, 0.2661], ["N", 0.6668, 0.8103, 0.173], ["O", 0.8665, 0.6634, 0.6044], ["Sc", 0.3359, 0.8974, 0.0143], ["Sc", 0.5865, 0.891, 0.5169], ["O", 0.4397, 0.7785, 0.6064], ["N", 0.654, 0.891, 0.688], ["Zr", 0.7157, 0.6348, 0.2014], ["N", 0.286, 0.659, 0.4264], ["N", 0.9306, 0.3356, 0.6715], ["O", 0.0501, 0.1862, 0.5005], ["O", 0.0233, 0.3939, 0.1036], ["Sc", 0.9136, 0.0657, 0.4965], ["O", 0.087, 0.0316, 0.7453], ["Sc", 0.6027, 0.4375, 0.3957], ["Sc", 0.496, 0.1125, 0.9706], ["O", 0.7914, 0.2507, 0.1852], ["O", 0.8582, 0.5117, 0.8317], ["O", 0.3197, 0.2362, 0.3876], ["N", 0.318, 0.4429, 0.2186], ["Sc", 0.9716, 0.5996, 0.7417], ["Sc", 0.0293, 0.8728, 0.7049], ["O", 0.1526, 0.2384, 0.815], ["O", 0.6687, 0.3038, 0.7206], ["N", 0.944, 0.7625, 0.8196], ["O", 0.5831, 0.3111, 0.2697], ["Sc", 0.4123, 0.2757, 0.2219], ["Zr", 0.0738, 0.9813, 0.2186], ["O", 0.6679, 0.9578, 0.3755], ["O", 0.2166, 0.3877, 0.9658], ["N", 0.9435, 0.8769, 0.1298], ["O", 0.7249, 0.0407, 0.179], ["O", 0.2087, 0.895, 0.1365], ["N", 0.1493, 0.623, 0.2091], ["O", 0.5466, 0.2928, 0.5233], ["Zr", 0.6722, 0.1473, 0.3069], ["Sc", 0.2889, 0.8386, 0.5467], ["O", 0.708, 0.467, 0.5374], ["O", 0.0827, 0.3662, 0.3325], ["Sc", 0.3785, 0.0596, 0.4093], ["Sc", 0.0063, 0.7579, 0.473], ["Sc", 0.4664, 0.8972, 0.7454], ["N", 0.5563, 0.5919, 0.3095], ["O", 0.9404, 0.9032, 0.5559], ["O", 0.3112, 0.9539, 0.675], ["O", 0.498, 0.0431, 0.5433], ["O", 0.0923, 0.82, 0.3286], ["O", 0.8398, 0.1045, 0.6765], ["Sc", 0.7226, 0.5764, 0.9314], ["Sc", 0.1775, 0.4823, 0.1014], ["Sc", 0.2471, 0.3914, 0.7955], ["Zr", 0.0822, 0.2565, 0.0091], ["O", 0.633, 0.5864, 0.7596], ["N", 0.8573, 0.6475, 0.0738], ["O", 0.777, 0.4855, 0.2906], ["Zr", 0.9878, 0.1821, 0.7522], ["N", 0.4672, 0.2581, 0.0602], ["N", 0.8623, 0.7184, 0.3284], ["O", 0.6436, 0.7187, 0.5226], ["O", 0.4912, 0.961, 0.0686], ["N", 0.0373, 0.5623, 0.4858], ["Sc", 0.9082, 0.3654, 0.2511], ["Sc", 0.5219, 0.1744, 0.653], ["Sc", 0.635, 0.3106, 0.0805], ["Zr", 0.2021, 0.5163, 0.3474], ["N", 0.0874, 0.1527, 0.1561], ["O", 0.2168, 0.4209, 0.5248], ["O", 0.4001, 0.4215, 0.7169], ["O", 0.6767, 0.1701, 0.972], ["N", 0.1349, 0.7636, 0.6097], ["O", 0.3256, 0.0474, 0.917], ["Sc", 0.3703, 0.3415, 0.5409], ["Sc", 0.5687, 0.4551, 0.6674], ["N", 0.4009, 0.7505, 0.1446], ["O", 0.4718, 0.4982, 0.513], ["Sc", 0.7206, 0.025, 0.7847], ["Zr", 0.4495, 0.5784, 0.1719], ["Sc", 0.5284, 0.9133, 0.2379], ["Zr", 0.0346, 0.375, 0.526], ["O", 0.6992, 0.7568, 0.9008], ["Zr", 0.9854, 0.7081, 0.1934], ["O", 0.884, 0.3719, 0.4365], ["O", 0.5431, 0.0685, 0.7966]]}, "structure_after_r2scan": {"lattice_angstrom": [[11.162, -0.283, -0.01], [-0.283, 11.996, 0.239], [-0.01, 0.239, 11.148]], "sites_fractional": [["Zr", 0.8757, 0.8193, 0.9691], ["Sc", 0.8153, 0.1152, 0.0381], ["Sc", 0.5695, 0.7784, 0.0063], ["O", 0.9376, 0.0056, 0.3427], ["Sc", 0.7676, 0.2922, 0.5747], ["O", 0.1494, 0.5395, 0.753], ["Sc", 0.1441, 0.1967, 0.3502], ["Zr", 0.7082, 0.7203, 0.6836], ["O", 0.4336, 0.8154, 0.8849], ["N", 0.9304, 0.2292, 0.928], ["O", 0.7185, 0.4176, 0.971], ["Sc", 0.823, 0.3673, 0.8397], ["Zr", 0.2763, 0.7771, 0.2676], ["O", 0.499, 0.0902, 0.2823], ["O", 0.1992, 0.0357, 0.3722], ["N", 0.5934, 0.61, 0.0601], ["O", 0.8137, 0.9814, 0.9287], ["N", 0.3964, 0.8766, 0.3716], ["Sc", 0.4704, 0.6413, 0.4636], ["Sc", 0.1862, 0.5904, 0.5781], ["Sc", 0.244, 0.0932, 0.7576], ["Sc", 0.8506, 0.5564, 0.4591], ["O", 0.3497, 0.1824, 0.6355], ["O", 0.7595, 0.1556, 0.4568], ["Zr", 0.8013, 0.8948, 0.2679], ["N", 0.6701, 0.8154, 0.1667], ["O", 0.8688, 0.6733, 0.6077], ["Sc", 0.3383, 0.8946, 0.0078], ["Sc", 0.5664, 0.8785, 0.5111], ["O", 0.4188, 0.7809, 0.6045], ["N", 0.6424, 0.8798, 0.6833], ["Zr", 0.7142, 0.6463, 0.2077], ["N", 0.2878, 0.6415, 0.4137], ["N", 0.9278, 0.3307, 0.677], ["O", 0.0425, 0.1841, 0.5107], ["O", 0.0282, 0.3955, 0.1036], ["Sc", 0.9087, 0.0617, 0.5075], ["O", 0.0714, 0.0396, 0.7636], ["Sc", 0.6082, 0.4336, 0.3909], ["Sc", 0.4918, 0.1147, 0.965], ["O", 0.7883, 0.2556, 0.1893], ["O", 0.876, 0.5305, 0.8319], ["O", 0.3205, 0.2393, 0.3798], ["N", 0.3074, 0.4548, 0.1931], ["Sc", 0.9968, 0.6339, 0.7515], ["Sc", 0.0745, 0.8825, 0.7136], ["O", 0.1566, 0.2376, 0.8116], ["O", 0.6778, 0.3143, 0.733], ["N", 0.9946, 0.7795, 0.8449], ["O", 0.5745, 0.3166, 0.2627], ["Sc", 0.3963, 0.2946, 0.2077], ["Zr", 0.0869, 0.983, 0.2272], ["O", 0.6649, 0.9469, 0.3765], ["O", 0.2164, 0.3908, 0.9577], ["N", 0.9514, 0.8805, 0.1375], ["O", 0.734, 0.0436, 0.1854], ["O", 0.2164, 0.8996, 0.1409], ["N", 0.1429, 0.6259, 0.1941], ["O", 0.5591, 0.2843, 0.5208], ["Zr", 0.6725, 0.1492, 0.304], ["Sc", 0.2729, 0.8359, 0.5326], ["O", 0.7119, 0.4646, 0.5405], ["O", 0.0848, 0.3576, 0.3369], ["Sc", 0.3758, 0.0625, 0.4085], ["Sc", 0.9866, 0.7761, 0.4864], ["Sc", 0.4487, 0.9028, 0.7349], ["N", 0.5537, 0.5859, 0.31], ["O", 0.9538, 0.911, 0.578], ["O", 0.2652, 0.9399, 0.674], ["O", 0.4846, 0.024, 0.5528], ["O", 0.1046, 0.8184, 0.3422], ["O", 0.828, 0.1074, 0.6774], ["Sc", 0.7355, 0.5811, 0.9367], ["Sc", 0.1658, 0.503, 0.0656], ["Sc", 0.2397, 0.3951, 0.779], ["Zr", 0.0926, 0.2622, 0.0155], ["O", 0.6316, 0.5809, 0.7637], ["N", 0.8616, 0.66, 0.0784], ["O", 0.7817, 0.4963, 0.2913], ["Zr", 0.9793, 0.1819, 0.762], ["N", 0.457, 0.254, 0.0514], ["N", 0.8567, 0.7245, 0.3371], ["O", 0.6278, 0.7153, 0.5226], ["O", 0.4945, 0.9648, 0.0603], ["N", 0.0379, 0.5437, 0.4729], ["Sc", 0.9021, 0.3739, 0.2512], ["Sc", 0.5226, 0.1605, 0.6443], ["Sc", 0.6318, 0.3082, 0.075], ["Zr", 0.1871, 0.5166, 0.326], ["N", 0.1041, 0.1534, 0.1642], ["O", 0.2121, 0.4038, 0.5711], ["O", 0.4075, 0.3855, 0.722], ["O", 0.6693, 0.1737, 0.9785], ["N", 0.1241, 0.7456, 0.6085], ["O", 0.3276, 0.0366, 0.9016], ["Sc", 0.3697, 0.3327, 0.5415], ["Sc", 0.5762, 0.4445, 0.6781], ["N", 0.4042, 0.753, 0.1365], ["O", 0.473, 0.4819, 0.5152], ["Sc", 0.7178, 0.0048, 0.7784], ["Zr", 0.4451, 0.5872, 0.166], ["Sc", 0.5308, 0.9181, 0.2321], ["Zr", 0.0314, 0.3643, 0.5259], ["O", 0.719, 0.7559, 0.8867], ["Zr", 0.9871, 0.7185, 0.2025], ["O", 0.8726, 0.3588, 0.4335], ["O", 0.5492, 0.0609, 0.7918]]}, "run_times": ["r²SCAN and HSE06 on the channel's crystal in our DFT code (8 atoms): 44 s on 16 vCPUs (Intel Xeon).", "melt, quench and vibrations of the glass with PET-MAD, 6 runs (107 atoms): 823 to 3,523 s each on 4 vCPUs (AMD EPYC, Intel Xeon).", "r²SCAN relaxation of the glass in our DFT code, 6 runs (107 atoms): 228 to 383 s each on 16 vCPUs (AMD EPYC, Intel Xeon).", "levels of the glass in our DFT code, once with HSE06 and twice with dielectric-dependent PBE0, 6 runs (107 atoms): 353 to 442 s each on 16 vCPUs (AMD EPYC, Intel Xeon).", "melt and quench of the insulator on the channel with PET-MAD, 10 runs (231 atoms): 633 to 2,137 s each on 16 vCPUs (AMD EPYC, Intel Xeon).", "r²SCAN relaxation of the stack in our DFT code, 10 runs (231 atoms): 334 to 1,111 s each on 16 vCPUs (AMD EPYC, Intel Xeon)."]}